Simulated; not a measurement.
{"formula": "MnGa2F6", "space_group": "C2/c", "property": "electric field gradients and quadrupole couplings", "method": {"name": "r²SCAN+U (U = 1.7 eV on Mn)", "program": "dft", "known_error": "In our tests on 74 crystals, none a known magnet or with a U, 83 quadrupole couplings lay typically 10% from the measured ones, but small ones can be far off, and in four salts with nearly degenerate d orbitals Fe's Mössbauer splittings were mostly 1.6 to 3 times too large."}, "notes": ["The gradients are for atoms at rest. Vzz is the tensor's principal value of largest size. A coupling is the size of eQVzz/h, for the isotope's tabulated quadrupole moment Q (Stone, IAEA, INDC(NDS)-0833, 2021). A site's number counts its element's sites in the structure's order.", "The gradients are those of the magnetic state, whose order, uneven filling of the orbitals or slight distortion can give a site a gradient or an asymmetry that the structure's symmetry forbids. Where it makes a site's atoms differ, the largest is given. An NQR line leaves out the hyperfine field of that order, which would split it.", "The remaining notes are on the crystal's structure and ground state.", "In our tests on five chlorides and bromides, the gap in r²SCAN with a U was up to 1.5 eV too narrow. We have tested no fluoride, whose gap may be several eV too narrow.", "r²SCAN+U can choose the wrong magnetic order, or give one to a crystal that really has none."], "caution": "Some of these results are doubtful; see the notes after them.", "structure": {"cell": {"a": 10.929, "b": 7.982, "c": 6.862, "beta": 116.13}, "sites": [["Mn", "4e", 0, 0.2355, 0.25], ["Ga", "8f", 0.2125, 0.1708, 0.8358], ["F", "8f", 0.0713, 0.2527, 0.5903], ["F", "8f", 0.1428, 0.0415, 0.3032], ["F", "8f", 0.1608, 0.3851, 0.2614]], "relaxed_in": "r²SCAN+U (U = 1.7 eV on Mn)", "starting_structure": "a calculated one from the Alexandria database"}, "values": {"sites": {"Mn": {"Vzz_1e21_V_per_m2": 1.81, "asymmetry": 0.96, "isotope": "55Mn", "quadrupole_coupling_size_MHz": 14.5, "highest_NQR_line_MHz": 3.85}, "Ga": {"Vzz_1e21_V_per_m2": -12.2, "asymmetry": 0.22, "Vzz_axis": "at 55° to its shortest bond (to F)", "isotope": "69Ga", "quadrupole_coupling_size_MHz": 50.6, "highest_NQR_line_MHz": 25.5}, "F1": {"Vzz_1e21_V_per_m2": 11.1, "asymmetry": 0.21}, "F2": {"Vzz_1e21_V_per_m2": 12.1, "asymmetry": 0.14}, "F3": {"Vzz_1e21_V_per_m2": 10.6, "asymmetry": 0.34}}}, "ground_state": {"method": "r²SCAN+U", "program": "dft", "energy_above_hull_meV_per_atom": 30, "magnetic_order": "antiferromagnetic"}, "notes_on_the_results": {"notes": ["By Löwdin's projections, Ga's p orbital along the axis of Vzz holds 0.60 electrons, and the two across it 0.29 each on average. These counts move charge from anions to cations, so they compare only between sites with like neighbours, and to about 0.03 electron. In our tests such counts followed large changes of a gradient, but not always those of about 10%.", "Where the asymmetry is near 1, Vzz's sign and axis say little."]}, "run_times": {"this_property": ["r²SCAN+U single point with electric field gradients (36 atoms, 72 k-points, spin-polarised): 55 s on 16 vCPUs (AMD EPYC).", "r²SCAN+U single point (36 atoms, 72 k-points, spin-polarised): 70 s on 16 vCPUs (AMD EPYC).", "Together these used 33 vCPU-minutes."]}}